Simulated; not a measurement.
{"formula": "CaAu6Sn", "space_group": "P-1", "property": "orbital make-up of the electronic states", "method": {"name": "r²SCAN, with Löwdin's projections of the states", "program": "our DFT code", "known_error": "In our tests on 61 crystals, our DFT code and VASP agreed within 0.05 eV on a centre and 1 point on a share nine times in ten, but another choice of orbitals often changes a share by 10 to 60% of itself, and typically moves a centre by 0.1 eV, or by 0.3 for an early metal's d and 0.7 for a metal's p."}, "notes": ["Our DFT code projects the states on free atoms' orbitals, made orthogonal by Löwdin's method, and our own script averages over energy, so counts and shares are approximate.", "A shell's centre is the mean energy of the middle 80% of its filled states, over all its element's atoms, and its marks are the means around their 10% and 90% points. Its count includes its share of the bonds, so a formally empty shell has one too.", "Energies are from the Fermi level, and states are counted down to −12 eV, or −17 for Sn 5s and Sn 5p. A shell may have gaps between its marks, so its centre is a mean and needn't be a level. Weight in a distant band can pull a mark far out, and the centre too.", "Densities of states are of both spins, and are converged to about 5%, except beside narrow peaks and in dips. Those at the Fermi level are averaged over about 0.1 eV, so beside a steep edge they take in its tail.", "The empty d shell of Ca is projected on for the shares, and not for the counts.", "The d shell of Ca is wide enough to take in part of the neighbours' states, so its weight at the Fermi level can be too high.", "These states are calculated without spin–orbit coupling, which would split Au 5d and Sn 5p."], "caution": "Some of these results are doubtful; see the notes after them.", "structure": {"cell": {"a": 5.48, "b": 5.402, "c": 5.965, "alpha": 79.77, "beta": 70.06, "gamma": 88.36}, "sites": [["Ca", "1a", 0, 0, 0], ["Au", "2i", 0.0169, 0.4382, 0.2493], ["Au", "2i", 0.2719, 1.0147, 0.4418], ["Au", "2i", 0.4895, 0.7387, 0.0427], ["Sn", "1h", 0.5, 0.5, 0.5]], "relaxed_in": "r²SCAN", "starting_structure": "a calculated one from the Alexandria database"}, "values": {"filled_shells": {"Au 5d": {"electrons_per_atom": 9.8, "centre_eV": -4.39, "lower_mark_eV": -6.0, "upper_mark_eV": -2.7}, "Sn 5s": {"electrons_per_atom": 1.7, "centre_eV": -7.24, "lower_mark_eV": -9.5, "upper_mark_eV": -1.3}, "Sn 5p": {"electrons_per_atom": 2.8, "centre_eV": -3.84, "lower_mark_eV": -6.8, "upper_mark_eV": -0.5}}, "states_at_the_fermi_level_per_eV_per_atom": 0.33, "mean_states_per_eV_per_atom_in_ranges_from_the_fermi_level": {"−1.5 to 0 eV": 0.32, "−0.3 to 0 eV": 0.33, "0 to 0.3 eV": 0.3, "0 to 1.5 eV": 0.3}, "shares_at_the_fermi_level_percent": {"Sn 5p": 21, "Au 5d": 18, "Ca 3d": 10, "Sn 5s": 4, "the rest": 46}, "states_at_the_fermi_level_per_eV_per_atom_of_its_element": {"Ca 3d": 0.27, "Au 5d": 0.08, "Sn 5s": 0.11, "Sn 5p": 0.55}}, "ground_state": {"method": "r²SCAN", "program": "our DFT code", "energy_above_hull_meV_per_atom": 59, "magnetic_order": "none"}, "notes_on_the_results": {"notes": ["Within 1.5 eV of the Fermi level the density of states, per eV and atom and averaged over about 0.1 eV, is highest (0.34) at −0.10 eV. Within 1.5 eV of the Fermi level it is lowest (0.28) at +0.30 eV.", "The rest of the states lies in shells that aren't named, such as most elements' outer s, or in no orbital, as between the atoms. At the Fermi level it is so large that the named shells are a poor description. Most metals' empty p shells aren't projected on, so their neighbours' counts and shares take in part of that weight."]}, "run_times": {"this_property": ["Our DFT code, r²SCAN single point with density of states, 2 runs (8 atoms, 7×7×7 k-mesh, 2,028-point k-mesh for the density of states): 60 to 64 s each on 16 vCPUs (AMD EPYC).", "Of these, the runs added for the analysis of the shells (methods run: r²SCAN) used 16 vCPU-minutes.", "Of these, the runs added for the analysis of the Fermi level (methods run: r²SCAN) used 17 vCPU-minutes.", "A calculation may also rest on runs that weren't added for it."]}}